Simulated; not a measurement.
{"property": "migration barrier of a dopant or an impurity", "host": "Si3N4", "host_structure": "β-phase", "guest": "Ca", "defect": "interstitial Ca", "charge": 2, "unpaired_electrons": 0, "choice_of_charge": "Only this charge was tried. It needn't be the stable one at a given Fermi level.", "definition": "The highest point of the lowest path that was found on which the guest can travel without end in at least one direction, counted from the defect's lowest form (a form is a relaxed local minimum), at a fixed charge and spin. As for diffusion in equilibrium, the path needn't pass through that form, though a guest that starts there has to get out of it first. The guest may take a host atom's site while that atom stays beside it (within 3.3 Å for the lowest form, unless the path has a lower one, and about 4.3 Å on the way, or 0.3 Å more in the larger cell). It leaves out the energy to form the defect, and any trapping at others.", "method": "Plane-wave PAW DFT in our DFT code, on the host's r²SCAN lattice, with the supercell fixed and all atoms free. Forms were relaxed from many starts and joined by climbing-image elastic bands, in r²SCAN at 420 eV, in 126 sites with one mean-value k-point. The search then went on from its low forms and hops in 280 sites with the Γ point. In all it took 66 relaxations and 34 bands in r²SCAN. r²SCAN's barrier is from single points on the deciding structures, at 520 eV with one mean-value k-point. HSE06's adds to each of those the change from r²SCAN to HSE06 in the 126-site cell, where both relaxed the forms and the bands. HSE06 had no search of its own. The barrier has no spin polarisation. Single points at 420 eV, with the searches' k-points, then tested the lowest form and the highest saddle against r²SCAN's triplet and, if that lay under 2.5 eV above, against a start with opposite spins. Warnings about magnetism can come from those. A charged cell has a uniform background, and no correction, which would nearly cancel in a barrier. There is no zero-point, thermal, spin–orbit or added dispersion term.", "known_errors": "Against measured barriers of interstitials, r²SCAN missed 13 in covalent semiconductors, mostly silicon, by 0.11 eV on average (at worst 0.75 too low); 5 of H, Li and He in TiO₂, SnO₂ and In₂O₃ by 0.42 eV on average (at worst 1.15 too low); and 10 loosely measured ones, most in nitrides, by 0.43 eV on average (at worst 1.15 too low). HSE06 did about as well. None was of a halogen or in HfO₂, ZrO₂ or Al₂O₃, and a measured barrier can include trapping or be along a harder direction. The search can miss a lower form or path. A second one, with other random starts and twice the effort, moved 3 of 97 barriers by over 0.1 eV. VASP, on the same structures, came within 0.02 eV of 18 r²SCAN barriers of closed-shell defects in hosts with a gap, on average, and 0.11 at worst.", "migration_barrier_eV": {"r2SCAN": 0.16, "HSE06": 0.14}, "r2SCAN_barrier_is_for_travel": "along [0 0 1]", "directions": {"about": "These are r²SCAN's as relaxed, and those by extent count from form A. Directions and planes are in the conventional cell, and stand for their equivalents, which together may span more dimensions than one path does. All but the lowest had a lighter search, and so are upper bounds.", "r2SCAN_barriers_by_extent_of_travel_eV": {"along [0 0 1]": 0.16}}, "path": {"about": "Structures and energies here are r²SCAN's as relaxed, before the final single points, and energies count from form A. A letter stands for all of a form's copies by symmetry, and a hop may be taken either way. Up to five of the lowest forms are listed, with those on the path. Other atoms than those named may lie well off their sites.", "forms": {"A": {"r2SCAN_energy_eV": 0.0, "is": "Ca between the sites. Nearest to the guest are 3 N at 2.40 Å, 6 N at 2.72 Å and at least 3 Si at 2.79 Å."}, "B": {"r2SCAN_energy_eV": 8.42, "is": "Ca between the sites. Nearest to the guest are 5 N at 2.06 to 2.23 Å, 5 Si at 2.32 to 2.51 Å and 1 N at 2.49 Å."}, "C": {"r2SCAN_energy_eV": 8.73, "is": "Ca between the sites. Nearest to the guest are 6 N at 2.07 to 2.50 Å and 4 Si at 2.37 to 2.57 Å."}, "D": {"r2SCAN_energy_eV": 9.11, "is": "Ca between the sites. Nearest to the guest are 1 N at 2.01 Å, 3 N at 2.28 to 2.29 Å and 3 Si at 2.31 to 2.50 Å."}}, "hops": [{"hop": 1, "between": ["A", "A"], "largest_moves": "Ca by 1.5 Å", "r2SCAN_energies_along_it_eV": [0.0, 0.08, 0.16, 0.08, 0.0], "is_the_highest": true}], "a_sequence_of_hops_that_repeats": [1], "at_the_highest_saddle": "Nearest to the guest are 6 N at 2.47 Å and at least 6 Si at 2.88 Å."}, "r2SCAN_as_relaxed_by_sites_in_the_supercell_eV": {"126": 0.16, "280": 0.16, "126, for the larger cell's form and saddle": 0.16}, "structures": {"about": "The cells are the host's r²SCAN ones. The atoms are those within 4.5 Å of the guest, in Å from it, as r²SCAN relaxed them. The saddle needn't lie beside the lowest form.", "space_group": "P6_3/m (176)", "conventional_cell_ang": [[7.605, 0.0, 0.0], [-3.803, 6.587, 0.0], [0.0, 0.0, 2.906]], "supercell_ang": [[0.0, 0.0, 14.528], [15.211, 0.0, 0.0], [-7.606, 13.173, 0.0]], "lowest_form": ["Ca 0.00 0.00 0.00", "N -1.04 2.17 -0.01", "N -1.36 -1.98 -0.01", "N 2.40 -0.18 -0.01", "N -2.31 0.20 1.42", "N 1.33 1.90 1.42", "N 0.98 -2.10 1.42", "N 1.33 1.90 -1.43", "N 0.98 -2.10 -1.43", "N -2.31 0.20 -1.43", "Si 2.30 1.59 -0.01", "Si -2.52 1.20 -0.01", "Si 0.23 -2.78 -0.01", "Si -0.23 2.73 1.46", "Si 2.48 -1.17 1.46", "Si -2.25 -1.56 1.46", "Si -0.23 2.73 -1.47", "Si -2.25 -1.56 -1.47", "Si 2.48 -1.17 -1.47", "N -1.01 2.18 2.90", "N 2.39 -0.21 2.90", "N -1.38 -1.97 2.90", "N -1.01 2.18 -2.91", "N 2.39 -0.21 -2.91", "N -1.38 -1.97 -2.91", "Si -2.41 1.15 2.91", "Si 2.20 1.51 2.91", "Si 0.21 -2.67 2.91", "Si 0.21 -2.67 -2.92", "Si 2.21 1.51 -2.92", "Si -2.41 1.15 -2.92", "N 3.85 2.23 -0.01", "N -3.85 2.22 -0.01", "N 0.00 -4.45 -0.01"], "highest_saddle": ["Ca 0.00 0.00 0.00", "N 1.34 1.95 0.70", "N -2.36 0.19 0.70", "N -1.02 2.14 -0.71", "N -1.34 -1.95 -0.71", "N 1.02 -2.14 0.70", "N 2.36 -0.19 -0.71", "Si -2.28 -1.59 0.74", "Si -0.23 2.77 0.74", "Si -2.52 1.19 -0.74", "Si 2.52 -1.19 0.74", "Si 2.28 1.59 -0.74", "Si 0.23 -2.77 -0.74", "N -1.00 2.15 2.16", "N -1.36 -1.94 2.16", "N 2.36 -0.21 2.16", "N -2.36 0.21 -2.16", "N 1.36 1.94 -2.16", "N 1.00 -2.15 -2.16", "Si -2.44 1.16 2.19", "Si 2.22 1.53 2.19", "Si 0.22 -2.69 2.19", "Si -0.22 2.69 -2.19", "Si -2.22 -1.53 -2.19", "Si 2.44 -1.16 -2.19", "N -2.39 0.21 3.63", "N 1.37 1.96 3.63", "N 1.01 -2.17 3.63", "N -1.01 2.17 -3.63", "N -1.37 -1.96 -3.63", "N 2.39 -0.21 -3.63", "N 0.00 4.44 0.72", "N -3.85 2.22 -0.72", "N -3.85 -2.22 0.72", "N 3.85 -2.22 0.72", "N 3.85 2.22 -0.72", "N 0.00 -4.44 -0.72"]}, "warnings_in_any_run_including_those_set_aside": {"cutoff_below_recommended": "The cutoff of 420 eV is below the recommended 500 eV.", "neb_end_point": "The last end point is at least 8.286 eV higher than another geometry on the same side of the energy maximum, so the barrier from this end point is underestimated."}, "run_times": ["a first look at one charge, with several r²SCAN relaxations side by side, in our DFT code (127 atoms): 176 s on 16 vCPUs (AMD EPYC).", "a stretch of the search, which is many r²SCAN relaxations and elastic bands, in our DFT code, 2 runs (127 to 281 atoms): 1,553 to 3,818 s each on 16 vCPUs (AMD EPYC).", "r²SCAN single point, in our DFT code, 2 runs (127 atoms): 22 to 28 s each on 16 vCPUs (AMD EPYC).", "r²SCAN single point, at the higher cutoff and on the finer mesh, in our DFT code, 2 runs (281 atoms): 46 to 55 s each on 16 vCPUs (AMD EPYC).", "relaxations in r²SCAN and then in HSE06, in our DFT code (127 atoms): 84 s on 16 vCPUs (AMD EPYC).", "elastic bands in r²SCAN and then in HSE06, with their ends' relaxations, in our DFT code (127 atoms): 327 s on 16 vCPUs (AMD EPYC).", "HSE06 single point, in our DFT code (127 atoms): 69 s on 16 vCPUs (AMD EPYC).", "r²SCAN single points that test a closed shell against spin-polarised states, in our DFT code, 3 runs (127 to 281 atoms): 61 to 133 s each on 16 vCPUs (AMD EPYC)."]}